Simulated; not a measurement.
{"fragment": "CH3NCH", "formula": "C2H4N", "face": "RuAl(100)", "about": "Part of a network of reactions for the thermal atomic layer deposition of RuAl on itself. The slab was cut from the crystal at rev-vdW-DF2's lattice (a = 2.993 Å), and is 8.8 Å thick, with its lowest 57% of atoms held and Al outermost. In rev-vdW-DF2 it had the lowest surface energy of 8 endings of 5 low-index faces that aren't polar, each in its smallest cell, at chemical potentials midway between those of the film's equilibria with its two neighbouring solids. In rev-vdW-DF2's tests of this slab with Cl, CO and an adatom, a finer k-mesh than the energies' moved an energy of adsorption by up to 0.02 eV (0.9%), a wider cell (where the site was the same) by 0.02 eV (0.9%), and more held layers by 0.02 eV (1.2%), where the percentages are of those energies' mean size.", "method": "Plane-wave PAW DFT. rev-vdW-DF2 made the structures and vibrations, from starts that learned potentials proposed, and r²SCAN+rVV10, optB88-vdW and RPBE are single points on those structures. optB88-vdW is close kin to rev-vdW-DF2, so their agreement shows little, and RPBE has no dispersion, so it binds large fragments too weakly. A star marks what is adsorbed. Each fragment is alone in its cell on a clean face, where a film that grows is crowded and rough. Energies are electronic, with no zero-point energy unless they say so. The slab is Al48Ru36, with its lowest 48 atoms held, in a cell of 1.07 nm² by 25 Å, with a dipole correction. Its k-mesh is 2×2 shifted for structures and 3×3 for energies, which are extrapolated from a Gaussian smearing of 0.2 eV. Each energy had a search for lower electronic states. rev-vdW-DF2's also tested for a magnet, and the other methods have spin only where it found one. Free molecules and solids were relaxed in rev-vdW-DF2 too, in cells and meshes of their own, and each method has one cutoff for them and the slab. Atoms count as bonded within 1.22 times the sum of their covalent radii plus 0.1 Å, and hollows of different stacking aren't told apart. Wavenumbers are with the slab held still, so by the reduced mass the stretch of a bond to one of its atoms is too low, by up to about half where that atom is much the lighter.", "search": "The learned potential PET-MAD relaxed 112 starts, which were made by docking it at random sites. It then tried 64 changes to the lowest. Another learned potential relaxed 144 more starts. DFT relaxed 3 of the proposed structures.", "known_errors": ["Against 9 binding energies of H, O and small molecules on Ru, Rh and Ir, derived from measurements, the mean absolute error was 0.33 eV (29% of the mean size) in rev-vdW-DF2, 0.49 (43%) in r²SCAN+rVV10, 0.33 (29%) in optB88-vdW and 0.29 (25%) in RPBE. In rev-vdW-DF2, all of them were too strong. RPBE's error is mostly that of NH₃ and two alkanes, which it binds too weakly or not at all. In rev-vdW-DF2, 7 differences between them of over 0.2 eV (0.61 on average) were 25% off, and 100% had the right sign. So rev-vdW-DF2 missed our pass mark (0.2 eV and 25%, with differences under 50% off and 85% right in sign). Trends between faces are barely tested. No measured case had a halogen, a precursor or a large ligand, or was on Mo or a compound.", "A random 75 early fragments were searched again, about three times as hard and from another seed. In rev-vdW-DF2 that found a state over 0.1 eV lower (3% of a mean formation energy) in 6 of them, by at most 0.8 eV. The larger ones among them had had about 50 to 65 starts on PET-MAD, where later ones have 112."], "formation_energy_eV": {"reaction": "2 CH4(g) + NH3(g) → CH3NCH* + 3.5 H2(g)", "rev-vdW-DF2": 1.8, "r²SCAN+rVV10": 2.25, "optB88-vdW": 1.65, "RPBE": 2.56, "range": "0.91 eV, 44% of their mean size (0.60 eV without RPBE)", "signs": "agree"}, "in_rev-vdW-DF2": {"bonded": "C to 1 Al; N to 1 Al", "bonds_to_the_slab_Å": {"C1–Al(s)": [2.05], "N3–Al(s)": [2.02]}, "own_bonds_Å": {"C1–H2": 1.11, "C1–N3": 1.3, "N3–C4": 1.46, "C4–H5": 1.1, "C4–H6": 1.1, "C4–H7": 1.1}, "bader_charge_e": -0.97, "bader_charges_e": {"C1": 0.04, "H2": -0.0, "N3": -1.37, "C4": 0.32, "H5": 0.01, "H6": 0.01, "H7": 0.01}, "work_function_eV": {"clean": 3.36, "with_it": 3.06}, "largest_move_of_a_slab_atom_Å": 0.2, "poses_and_their_eV_above_it_on_the_structures_mesh": [["C to 1 Al; N to 1 Al", 0.0], ["C to 2 Al and 1 Ru; N to 2 Al", 0.17], ["C to 3 Al and 1 Ru; N to 2 Al", 0.19]], "structure_Å": "C1 0.00 0.00 2.05; H2 -0.26 -0.37 3.07; N3 0.72 1.09 2.04; C4 1.16 1.76 3.25; H5 0.78 2.80 3.25; H6 2.26 1.81 3.27; H7 0.80 1.24 4.15; Al(s) -0.48 -0.73 0.20; Al(s) 1.13 1.68 0.15"}, "run_times": ["a search for a fragment's poses with the learned potential PET-MAD (91 atoms): 538 s on 16 vCPUs (AMD EPYC).", "relaxations with a learned potential, and not DFT (91 atoms): 18 s on one shared H100.", "rev-vdW-DF2 relaxation of a slab, 4 runs (84 to 91 atoms): 28 to 193 s each on 16 vCPUs (AMD EPYC).", "rev-vdW-DF2 single point on a slab, with a search for lower electronic states, 3 runs (84 to 91 atoms): 19 to 263 s each on 16 vCPUs (AMD EPYC).", "r²SCAN+rVV10 single point on a slab, with a search for lower electronic states, 2 runs (84 to 91 atoms): 89 to 162 s each on 16 vCPUs (AMD EPYC).", "optB88-vdW single point on a slab, with a search for lower electronic states, 2 runs (84 to 91 atoms): 42 to 59 s each on 16 vCPUs (AMD EPYC).", "RPBE single point on a slab, with a search for lower electronic states, 2 runs (84 to 91 atoms): 21 to 47 s each on 16 vCPUs (AMD EPYC).", "rev-vdW-DF2 force constants of an adsorbate by finite differences in the DFT code, 2 runs (91 atoms): 297 to 442 s each on 16 vCPUs (AMD EPYC)."]}